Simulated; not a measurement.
{"formula": "AuSnF6", "space_group": "P-1", "property": "electronic permittivity and Born charges", "method": {"name": "HSE06 perturbation theory, with the ions held, on the structure from r²SCAN+rVV10, in its magnetic order", "program": "dft", "known_error": "In our tests of HSE06 on 15 magnetic insulators, beside four in which it gave no value or didn't finish, the electronic permittivity was typically 6% from the measured one, and no crystal's mean error was much over 10%, except in two compounds of Eu, whose values were 20 and 51% too high, but no tested crystal was made of layers or chains or had a moment on a 4d or 5d metal."}, "notes": ["The indices and the reflectance, at normal incidence, hold well below the gap and above the vibrations, and the polarisability is by Clausius and Mossotti's relation. A single permittivity is a mean over directions, and the single index and the reflectance follow from the mean electronic permittivity. The principal indices are listed lowest first, and the birefringence is their spread.", "Tensors have x along a and y in the plane of a and b, and a Born tensor is that of the atom at its site's listed position, with a row for each direction of the field. An element's sites are numbered in the structure's order.", "The structure's stability wasn't tested in HSE06.", "The values leave out spin–orbit coupling.", "The remaining notes are on the crystal's structure and ground state.", "Without a U, the gap in r²SCAN+rVV10 of a compound with moments on an open d shell can be several times too narrow.", "With spin–orbit coupling a gap in r²SCAN+rVV10 is usually too narrow, so it needn't be nearer the real one than the gap without.", "r²SCAN+rVV10 can choose the wrong magnetic order, or give one to a crystal that really has none."], "structure": {"cell": {"a": 5.107, "b": 4.966, "c": 5.602, "alpha": 69.22, "beta": 86.57, "gamma": 60.28}, "sites": [["Au", "1a", 0, 0, 0], ["Sn", "1f", 0.5, 0, 0.5], ["F", "2i", 0.1342, 0.129, 0.2741], ["F", "2i", 0.2233, 0.2114, 0.7306], ["F", "2i", 0.4745, 0.4145, 0.285]], "relaxed_in": "r²SCAN+rVV10", "starting_structure": "a calculated one from the Alexandria database"}, "values": {"electronic_permittivity": 2.53, "refractive_index": 1.59, "principal_refractive_indices": [1.511, 1.615, 1.642], "birefringence": 0.131, "reflectance_below_the_gap": 0.052, "electronic_polarisability_Å3_per_formula_unit": 9.2, "electronic_permittivity_tensor": [[2.58, 0.09, -0.02], [0.09, 2.32, 0.08], [-0.02, 0.08, 2.68]], "born_charges_e": [{"site": "Au", "mean": 2.41, "tensor": [[2.56, 0.53, -0.04], [0.16, 1.84, 0.27], [-0.13, 0.23, 2.82]]}, {"site": "Sn", "mean": 4.11, "tensor": [[4.33, -0.62, -0.02], [0.4, 3.6, 0.24], [0.22, 0.34, 4.4]]}, {"site": "F1", "mean": -1.14, "tensor": [[-1.38, -0.22, -0.72], [-0.35, -0.73, -0.34], [-0.75, -0.28, -1.3]]}, {"site": "F2", "mean": -1.1, "tensor": [[-1.21, 0.26, 0.67], [0.15, -0.81, -0.24], [0.63, -0.29, -1.29]]}, {"site": "F3", "mean": -1.02, "tensor": [[-0.86, 0.01, 0.08], [-0.08, -1.18, 0.32], [0.07, 0.29, -1.02]]}]}, "ground_state": {"method": "r²SCAN+rVV10", "program": "dft", "energy_above_hull_meV_per_atom": 29, "magnetic_order": "antiferromagnetic"}, "notes_on_the_results": {"notes": ["Light that passes straight through the layers has indices of 1.605 and 1.639, which differ by 0.034."]}, "run_times": {"this_property": ["HSE06 single point (16 atoms, 24 k-points, spin-polarised): 31 s on 16 vCPUs (Intel Xeon).", "HSE06 DFPT permittivity and Born charges with their ground state (16 atoms, 24 k-points, further k-points of its own for the field's response, spin-polarised): 3.6 min on 32 vCPUs (Intel Xeon).", "Together these used 2.1 vCPU-hours."]}}